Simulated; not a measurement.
{"formula": "K2ZnF4", "space_group": "I4/mmm", "property": "effective masses", "method": {"name": "r²SCAN without spin–orbit coupling or phonons, as the bare bands' conductivity masses, averaged over each edge's carriers at 300 K", "program": "The DFT code and BoltzTraP2 26.3.1", "known_error": "In our tests against HSE06 with spin–orbit coupling, r²SCAN's mean masses were 8% off for the electrons of 12 semiconductors and 13% off for the holes of nine, which were mostly too light."}, "notes": ["A carrier's mass is the harmonic mean over directions.", "The distance to the next band is the least at one k-point, among the states within 0.1 eV of the edge.", "Values are capped at 50 mₑ. A heavier mass is only rough, and the interpolation's noise can make it far too light.", "Coordinates of k are in the reciprocal axes of the conventional cell.", "The remaining notes are on the crystal's structure and ground state.", "The gap of a halide in r²SCAN is typically 25 to 35% too narrow, by our tests."], "structure": {"cell": {"a": 4.047, "c": 13.049}, "sites": [["K", "4e", 0, 0, 0.3549], ["Zn", "2a", 0, 0, 0], ["F", "4c", 0, 0.5, 0], ["F", "4e", 0, 0, 0.1548]], "relaxed_in": "r²SCAN", "starting_structure": "a measured one from the Crystallography Open Database"}, "values": {"electron_mass_mₑ": 0.53, "electron_masses_by_direction_mₑ": {"in the ab plane": 0.52, "along c": 0.56}, "electron_density_of_states_mass_mₑ": 0.53, "effective_density_of_conduction_states_at_300_K_per_cm3": 9.7e+18, "conduction_bottom_at": "Γ", "distance_to_the_next_conduction_band_eV": 2.85, "hole_mass_mₑ": 1.3, "hole_masses_by_direction_mₑ": {"in the ab plane": 0.88, "along c": "over 50"}, "hole_density_of_states_mass_mₑ": 3.1, "effective_density_of_valence_states_at_300_K_per_cm3": 1.4e+20, "valence_top_at": "zone-boundary point k = (0.5, 0.5, 0.5)", "distance_to_the_next_valence_band_eV": 0.2}, "ground_state": {"method": "r²SCAN", "program": "dft", "energy_above_hull_meV_per_atom": 0, "magnetic_order": "none"}, "notes_on_the_results": {"notes": ["Holes, whose edge lies at the zone-boundary point k = (0.5, 0.5, 0.5): 0.88 mₑ in the ab plane and 30000 along c, with a harmonic mean of 1.32. Their density-of-states mass, with all bands and valleys, is 3.14 mₑ. At the edge's own wavevector, the next band lies 0.29 eV lower. Among the states within 0.1 eV of the edge, that vertical distance falls to about 0.20 eV."]}, "run_times": {"this_property": ["r²SCAN single point with band energies, 4 runs (7 atoms, 100 k-points): from 4 s (bands at 1 k-point) to 10 s (bands at 253 k-points) on 4 vCPUs (AMD EPYC), summing to 27 s.", "r²SCAN single point with band energies, 2 runs (7 atoms, 100 k-points, bands at 320 k-points): 4 to 6 s each on 16 vCPUs (AMD EPYC).", "BoltzTraP2, band interpolation and Boltzmann transport (7 atoms, 3 bands, 484 irreducible k-points): 7 s on 4 vCPUs (Intel Xeon).", "Together these used 4.9 vCPU-minutes."]}}